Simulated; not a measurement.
{"formula": "NiCu4Au", "space_group": "C2/m", "property": "plasma frequency and Fermi velocity", "method": {"name": "r²SCAN", "program": "The DFT code and BoltzTraP2 26.3.1", "known_error": "In our tests on 28 metals, its plasma frequencies missed the measured ones by 13% in the median and were mostly too high, most of all in the magnets Fe and FeSn, at 1.7 and 2.6 times the measured."}, "notes": ["BoltzTraP2 interpolated the bands from 2018 irreducible k-points. The sums over the Fermi surface are at 300 K, without spin–orbit coupling. The plasma frequency is Drude's, unscreened. All electrons are taken to have one mean free path λ, which isn't calculated. Correlations that make electrons heavier are left out."], "values": {"plasma_frequency_eV": 6.21, "rms_fermi_velocity_1e5_m_per_s": 6.8, "resistivity_times_mean_free_path_1e-16_ohm_m2": 9.07, "lowest_plasma_frequency_eV": 5.93, "highest_plasma_frequency_eV": 6.6, "resistivity_times_mean_free_path_along_best_axis_1e-16_ohm_m2": 8.39, "resistivity_times_mean_free_path_along_worst_axis_1e-16_ohm_m2": 9.46}, "structure": {"cell": {"a": 8.154, "b": 3.617, "c": 5.27, "beta": 107.96}, "sites": [["Ni", "2a", 0, 0, 0], ["Cu", "4i", 0.3283, 0, 0.1536], ["Cu", "4i", 0.3362, 0, 0.6844], ["Au", "2c", 0, 0, 0.5]], "relaxed_in": "r²SCAN", "starting_structure": "a calculated one from the Alexandria database"}, "ground_state": {"method": "r²SCAN", "program": "dft", "energy_above_hull_meV_per_atom": 40, "magnetic_order": "none"}, "notes_on_the_results": {"notes": ["The plasma frequency is 6.60 eV along a, 6.09 along b and 5.93 normal to the ab plane, with a root mean square of 6.21. On their own k-mesh, these sums have 0.39 states per eV and atom at the Fermi level.", "The resistivity times λ is 8.39 × 10⁻¹⁶ Ω m² at 6° from a, 9.45 along b and 9.46 at 6° from the normal to the ab plane, with a harmonic mean of 9.07."]}, "run_times": {"this_property": ["r²SCAN single point with band energies (6 atoms, 648 k-points, bands at 262 k-points): 24 s on 4 vCPUs (AMD EPYC).", "r²SCAN single point with band energies, 5 runs (6 atoms, 648 k-points): from 12 s (bands at 320 k-points) to 18 s (bands at 1,009 k-points) on 16 vCPUs (AMD EPYC), summing to 73 s.", "BoltzTraP2, band interpolation and Boltzmann transport, 3 runs (6 atoms, 5 bands): from 14 s (262 irreducible k-points) to 36 s (2,018 irreducible k-points) on 4 vCPUs (AMD EPYC), summing to 64 s.", "Together these used 25 vCPU-minutes."]}}